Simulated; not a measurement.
{"series": "ZnF*, on the clean faces of conductors", "what_changes": "the face", "about": "These values are gathered from the members' own records, and the series may have further members that aren't given here. A pair of members is compared in the methods that have both. The methods disagree on it if two put it in opposite orders, each by more than any stated margin, and it's otherwise too close to tell if one is within that margin. Signs are counted likewise. A percentage is null where the mean size is within the margin. Agreement between methods doesn't show that they're right.", "quantities": [{"quantity": "the energy of Zn(solid) + HF(g) → ZnF* + 0.5 H2(g), in eV", "methods_and_checks": ["Plane-wave PAW DFT. rev-vdW-DF2 made the structures and vibrations, from starts that learned potentials proposed, and r²SCAN+rVV10, optB88-vdW and RPBE are single points on those structures. optB88-vdW is close kin to rev-vdW-DF2, so their agreement shows little, and RPBE has no dispersion, so it binds large fragments too weakly. A star marks what is adsorbed. Each fragment is alone in its cell on a clean face, where a film that grows is crowded and rough. Energies are electronic, with no zero-point energy unless they say so. Against 9 binding energies of H, O and small molecules on Ru, Rh and Ir, derived from measurements, the mean absolute error was 0.33 eV (29% of the mean size) in rev-vdW-DF2, 0.49 (43%) in r²SCAN+rVV10, 0.33 (29%) in optB88-vdW and 0.29 (25%) in RPBE. In rev-vdW-DF2, all of them were too strong. RPBE's error is mostly that of NH₃ and two alkanes, which it binds too weakly or not at all. In rev-vdW-DF2, 7 differences between them of over 0.2 eV (0.61 on average) were 25% off, and 100% had the right sign. So rev-vdW-DF2 missed our pass mark (0.2 eV and 25%, with differences under 50% off and 85% right in sign). Trends between faces are barely tested. No measured case had a halogen, a precursor or a large ligand, or was on Mo or a compound. In all 26 whole reactions that were checked against tabulated enthalpies (of metal halides, carbonyls and RuO₄), all four methods put the way from the gaseous precursor to the film too far uphill, by a mean 1.6 to 1.9 eV a molecule (47% to 57% of the mean size). Their spread doesn't show this error, and how it's shared among the steps is unknown."], "members": [{"member": "Ir(111)", "rev-vdW-DF2": -1.13, "r²SCAN+rVV10": -1.21, "optB88-vdW": -1.19, "RPBE": -1.03}, {"member": "Mo(110)", "note": "In DFT 1 of its 4 starts didn't stay whole, and the lowest of those became Zn* + F*, so this minimum may be a high and short-lived one, whose energy is no guide to how strongly the face binds it.", "rev-vdW-DF2": -1.35, "r²SCAN+rVV10": -1.32, "optB88-vdW": -1.47, "RPBE": -1.07}, {"member": "Pt(111)", "rev-vdW-DF2": -1.26, "r²SCAN+rVV10": -1.38, "optB88-vdW": -1.33, "RPBE": -1.14}, {"member": "Rh(111)", "rev-vdW-DF2": -1.05, "r²SCAN+rVV10": -1.08, "optB88-vdW": -1.12, "RPBE": -0.95}, {"member": "Ru(0001)", "rev-vdW-DF2": -1.04, "r²SCAN+rVV10": -1.05, "optB88-vdW": -1.11, "RPBE": -0.97}, {"member": "W(110)", "note": "In DFT 1 of its 5 starts didn't stay whole, and the lowest of those became Zn* + F*, so this minimum may be a high and short-lived one, whose energy is no guide to how strongly the face binds it.", "rev-vdW-DF2": -1.33, "r²SCAN+rVV10": -1.37, "optB88-vdW": -1.41, "RPBE": -1.07}], "agreement": {"margin": 0.05, "all methods but RPBE": {"on_each_member's_sign": {"agree": 6, "disagree": 0}, "on_each_pair's_order": {"agree": 11, "disagree": 1, "too_close_to_tell": 3}}, "all methods": {"on_each_member's_sign": {"agree": 6, "disagree": 0}, "on_each_pair's_order": {"agree": 9, "disagree": 2, "too_close_to_tell": 4}}, "r²SCAN+rVV10 against rev-vdW-DF2": {"on_each_member's_sign": {"agree": 6, "disagree": 0}, "on_each_pair's_order": {"agree": 11, "disagree": 1, "too_close_to_tell": 3}, "mean_difference": -0.0417, "mean_absolute_difference_as_percent_of_the_mean_size": 4.3, "mean_absolute_difference_in_changes_between_members_as_percent_of_their_mean_size": 38.5}, "optB88-vdW against rev-vdW-DF2": {"on_each_member's_sign": {"agree": 6, "disagree": 0}, "on_each_pair's_order": {"agree": 13, "disagree": 0, "too_close_to_tell": 2}, "mean_difference": -0.0783, "mean_absolute_difference_as_percent_of_the_mean_size": 6.6, "mean_absolute_difference_in_changes_between_members_as_percent_of_their_mean_size": 13.1}, "RPBE against rev-vdW-DF2": {"on_each_member's_sign": {"agree": 6, "disagree": 0}, "on_each_pair's_order": {"agree": 9, "disagree": 2, "too_close_to_tell": 4}, "mean_difference": 0.155, "mean_absolute_difference_as_percent_of_the_mean_size": 13.0, "mean_absolute_difference_in_changes_between_members_as_percent_of_their_mean_size": 61.5}}}]}